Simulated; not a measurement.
{"formula": "KLi2NpBr6", "space_group": "R3", "property": "electric field gradients and quadrupole couplings", "method": {"name": "r²SCAN+U (U = 1 eV on Np)", "program": "dft", "known_error": "In our tests on 74 crystals, none a known magnet or with a U, 83 quadrupole couplings lay typically 10% from the measured ones, but small ones can be far off, and in four salts with nearly degenerate d orbitals Fe's Mössbauer splittings were mostly 1.6 to 3 times too large."}, "notes": ["The gradients are for atoms at rest. Vzz is the tensor's principal value of largest size. A coupling is the size of eQVzz/h, for the isotope's tabulated quadrupole moment Q (Stone, IAEA, INDC(NDS)-0833, 2021). A site's number counts its element's sites in the structure's order.", "Spin–orbit coupling is left out, which can move the gradients at and beside Np. In our tests it moved some heavy elements' by next to nothing, and Bi's in Bi₂Se₃ by over half.", "The gradients are those of the magnetic state, whose order, uneven filling of the orbitals or slight distortion can give a site a gradient or an asymmetry that the structure's symmetry forbids. Where it makes a site's atoms differ, the largest is given. An NQR line leaves out the hyperfine field of that order, which would split it.", "The remaining notes are on the crystal's structure and ground state.", "The ground state's moments on neptunium are the spins alone, without the orbital moments that spin–orbit coupling brings. The real moments on neptunium, and their order, may be quite different, or they may vanish.", "r²SCAN+U can choose the wrong magnetic order, or give one to a crystal that really has none."], "caution": "Some of these results are doubtful; see the notes after them.", "structure": {"cell": {"a": 7.309, "c": 19.788}, "sites": [["K", "3a", 0, 0, 0], ["Li", "3a", 0, 0, 0.2108], ["Li", "3a", 0, 0, 0.7147], ["Np", "3a", 0, 0, 0.5179], ["Br", "9b", 0.0006, 0.3596, 0.4534], ["Br", "9b", 0.084, 0.7437, 0.284]], "relaxed_in": "r²SCAN+U (U = 1 eV on Np)", "starting_structure": "a calculated one from the Alexandria database"}, "values": {"sites": {"K": {"Vzz_1e21_V_per_m2": 0.83, "asymmetry": 0.0, "isotope": "39K", "quadrupole_coupling_size_MHz": 1.21, "highest_NQR_line_MHz": 0.603}, "Li1": {"Vzz_1e21_V_per_m2": 0.008, "asymmetry": 0.0, "isotope": "7Li", "quadrupole_coupling_size_MHz": 0.0077, "highest_NQR_line_MHz": 0.0038}, "Li2": {"Vzz_1e21_V_per_m2": 0.0}, "Np": {"Vzz_1e21_V_per_m2": null}, "Br1": {"Vzz_1e21_V_per_m2": 7.17, "asymmetry": 0.99, "isotope": "79Br", "quadrupole_coupling_size_MHz": 53.5, "highest_NQR_line_MHz": 30.8}, "Br2": {"Vzz_1e21_V_per_m2": -7.54, "asymmetry": 0.47, "Vzz_axis": "at 75° to its shortest bond (to Li)", "isotope": "79Br", "quadrupole_coupling_size_MHz": 56.3, "highest_NQR_line_MHz": 29.1}}}, "ground_state": {"method": "r²SCAN+U", "program": "dft", "energy_above_hull_meV_per_atom": 49, "magnetic_order": "ferromagnetic", "kind_of_order_is_decided_in_this_method": false}, "notes_on_the_results": {"notes": ["In 10²¹ V/m², Vzz comes out as +2.22 (asymmetry 0.00) at Np. That isn't given as a value, since the f shell may be partly filled, and this calculation can't be relied on for which of its orbitals are filled.", "By Löwdin's projections, Br1's p orbital along the axis of Vzz holds 1.79 electrons, and the two across it 1.88 each on average; Br2's p orbital along the axis of Vzz holds 1.90 electrons, and the two across it 1.83 each on average. These counts move charge from anions to cations, so they compare only between sites with like neighbours, and to about 0.03 electron. In our tests an imbalance of under 0.2 electron followed the gradient poorly.", "At Li2, Vzz is under 0.005 in size, and is counted as zero.", "Where the asymmetry is near 1, Vzz's sign and axis say little.", "The remaining notes are on the crystal's structure and ground state.", "The magnetic order is undecided, since the lowest states are too close to rank with confidence. The spins lie 7.3 Å or more apart and hardly couple, so they would be paramagnetic at all but the lowest temperatures.", "The electrons with a U may settle in several states, and this is the lowest that a search found in this cell."]}, "run_times": {"this_property": ["r²SCAN+U single point with electric field gradients (10 atoms, 128 k-points, spin-polarised): 44 s on 16 vCPUs (Intel Xeon).", "r²SCAN+U single point (10 atoms, 128 k-points, spin-polarised): 31 s on 16 vCPUs (Intel Xeon).", "Together these used 20 vCPU-minutes."]}}